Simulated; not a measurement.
{"property": "capture of carriers at a defect's level", "host": "β-Ga₂O₃", "formula": "Ga2O3", "space_group": "C2/m", "defect": "C on a site of O next to Sn on a site of Ga", "symbol": "C_O–Sn_Ga", "level": "(0/-1)", "lies_on": "site 2 of Ga's 2 kinds (6 O at a mean 2.00 Å in the crystal) and site 2 of O's 3 kinds (4 Ga at a mean 2.01 Å in the crystal)", "method": "Every value is calculated by DFT, and not measured, in our plane-wave PAW DFT code. Each is under its method's name: the screened hybrid HSE06; DD-r²SCAN, which is r²SCAN with a share of 1/ε∞ = 0.265 of unscreened exact exchange; the middle-range hybrid HISS; or plain r²SCAN, whose gap is too narrow. The cell has 170 sites, on r²SCAN's lattice, with one mean-value k-point and smooth cutoffs centred on 510 eV (HSE06 and HISS) and 540 eV (DD-r²SCAN and r²SCAN). Each charge's start came from a search of many sites, shapes and spins in r²SCAN and HSE06, on an earlier build. HSE06 relaxed those starts. To find two states that a downhill path joins, one charge's structure is then given the other charge and relaxed. Each method relaxed both states at those spins, and followed each along the line through the minima, with closed shells kept unpolarised. Lower electronic states were searched for at both minima's structures, and not at the other points. The points take a looser SCF tolerance than the default, which moved a test's energy by under 0.2 meV. Where the carrier leaves its orbital on the defect, the difference of the two curves is extended as a straight line. Levels have Kumagai and Oba's correction (Phys. Rev. B 89, 195205), and count from that method's own band edges. The ions beyond the cell are added, as a second vibration that a point charge displaces, to the relaxation energies, Huang–Rhys factors, light, barriers and cross-sections. Cross-sections follow Alkauskas, Yan and Van de Walle (Phys. Rev. B 90, 075202), on each method's anharmonic curves. All take HSE06's electron–phonon coupling with the bands within 26 meV of the edge, uncorrected for the cell's charge, and a point charge's Sommerfeld factor at HSE06's harmonic mean mass. That analysis is by our own code. There is no spin–orbit coupling, dispersion term, vibrational entropy or narrowing of the gap by vibrations.", "lab_check": {"result": "This kind missed most of the marks that were set before it was compared with measurements. Only its levels passed. The figures are HSE06's, mostly for Si, Ge and GaN, and no gate oxide or silicon nitride was checked.", "levels": "Passed in HSE06 and DD-r²SCAN, and missed in the other two. 55 of 57 were found, and missed by 0.13 eV on average (10% of the gap), and by up to 0.67. DD-r²SCAN's missed by 0.13, HISS's by 0.18 and r²SCAN's by 0.28. Differences within a host missed by 0.14 eV, which is 90% of their mean size, though those over 0.2 eV had the right sign in 93% of pairs. The only three in oxides (Ga₂O₃ and ZnO) were all about 0.4 eV too shallow (34 to 71% of their depth). HSE06's gaps of GaN and AlN are 8% too narrow, and the other hybrids' 5 to 16% too wide. Oxides' gaps may be further off.", "relaxation_energies": "Missed. 20 were too large by 0.17 eV on average (53% of the measured mean), as an offset and not a factor, and the other hybrids' were larger still. In GaN about 0.07 eV of that comes from how the measured ones are defined. Changes within a host were good to 28%, and those over 0.1 eV had the right sign in 96% of pairs. Ten phonon energies were 37% too low, largely as they leave out the ions beyond the cell.", "light": "Missed. All 16 energies were too low, by 0.45 eV on average (17%; DD-r²SCAN's missed by 12% and HISS's by 11%) and by up to 1.3 in ZnO, though changes over 0.2 eV within a host all had the right sign. Ten widths in GaN were within 11% on average, but their order was unreliable.", "cross_sections": "Missed badly. 30 of 44 got a value. The 16 that release under three times their relaxation energy were off by a median factor of 10, and by up to 10⁵. The other 14 were off by a median factor of about 6,000, and by up to 10¹⁰ or more, nearly all too low, as were all 7 at attractive centres.", "barriers": "Missed. The cross-sections' own had a value for only 11, which missed by 0.02 eV on average, or as much as their size. Of the 16 classical barriers on the curves, 8 were under 0.1 eV, and the rest were 0.12 to 2.3 eV. So a high barrier or a small cross-section here doesn't show that the real capture is slow."}, "known_error": "A random sample, of 69 levels of 25 defects, was repeated in HSE06 in a cell about twice as large, at one k-point. In gaps over 2 eV the levels moved by 0.3% of the gap on average, the relaxation energies by 1.5% of their mean and the barriers by 5% of theirs. In narrower gaps those were 1.3%, 7% and 27%, the last mostly in a few cases. Cross-sections typically moved under twofold, but at worst by over 10⁵ (in Ge). By the later, fuller set of those repeats, about one in nine distances between the minima, and one in seven Huang–Rhys factors, moved by 10% or more. Searching 26 crossings in all coordinates changed their barriers by about 20% of their mean, and lowered 5 by over 0.1 eV. In a small cell, VASP's HSE06 repeated 172 sums of the two relaxation energies to 0.3% of their mean in the wider gaps, and to 0.5% in the narrower. In one more it ended in another electronic state, and was 55% higher. A barrier that rests on an extended curve is rough. Searching 61 defects again, with three times the random moves, found a lower state at 7 of their 183 stable charges (4%).", "definitions": "Q is the mass-weighted distance along the straight line from the higher charge's minimum (x = 0) to the lower's (x = 1). A charge's relaxation energy is its energy at the other's structure above its own minimum. Its phonon energy is from the cell's curvature along Q about that minimum, and its Huang–Rhys factor counts the phonons in its relaxation. A barrier on the curves is the least classical energy at which the two states meet, with the carrier at its band's edge. Tunnelling or a crossing off the line can make a real activation energy far lower, and a repulsive centre's field adds to it. Marcus's is (released − λ)²/4λ, for the mean relaxation energy λ, where the two are within twofold. A capture is inverted if it releases more than the final charge's relaxation energy. Light's energies are vertical ones, between the level and that band's edge. They're given where they lie in the gap and both charges keep the carrier on the defect, and don't show that it glows. A width is at half height, for a Gaussian. It takes one vibration along the line for all those in the cell, and so is narrower than they would give wherever soft and stiff ones both take part. A cross-section is for direct capture by many phonons alone, into one final structure, and is the coefficient over √(3kT/m), with the density-of-states mass. It leaves out capture through excited or hydrogen-like states, other vibrations, Auger capture and light, so a real one can be far larger. The carrier is taken to be in its band, though many oxides trap holes by themselves. A host's atom between the sites, with an empty site beside it, has sometimes just swung aside by about 1 Å, with its bonds whole. A small v is a vacancy.", "notes_with_values_in_HSE06_unless_they_name_another_method": ["In this host HSE06 traps a hole with no defect, about 0.24 eV from its band's edge. So a defect binds one only by as much as its level is deeper than that.", "Some of these results are doubtful; see the notes after them."], "band_gap_eV": {"HSE06": 4.21, "DD-r²SCAN": 5.54, "HISS": 5.39, "r²SCAN": 3.02}, "level_above_valence_band_eV": {"HSE06": 2.56, "DD-r²SCAN": 3.39, "HISS": 3.27, "r²SCAN": 1.8}, "distance_between_the_minima_u½Å": {"HSE06": 2.41, "DD-r²SCAN": 2.51, "HISS": 2.59, "r²SCAN": 2.34}, "longest_move_of_an_atom_Å": {"HSE06": 0.16, "DD-r²SCAN": 0.18, "HISS": 0.18, "r²SCAN": 0.14}, "part_of_each_relaxation_energy_from_ions_beyond_the_cell_eV": 0.3, "states": [{"charge": 0, "net_spin_μB": 1, "structure_in_HSE06": "One C lies on a 4-fold site of O, with 3 Ga at 1.90 to 2.26 Å and 1 Sn at 2.09 Å. One Sn lies on a 6-fold site of Ga, with 5 O at 2.03 to 2.17 Å and 1 C at 2.09 Å. Those two atoms are 2.09 Å apart.", "relaxation_energy_eV": {"HSE06": 1.1, "DD-r²SCAN": 1.2, "HISS": 1.26, "r²SCAN": 0.98}, "phonon_energy_meV": {"HSE06": 33, "DD-r²SCAN": 33, "HISS": 33, "r²SCAN": 32}, "Huang_Rhys_factor": {"HSE06": 28.0, "DD-r²SCAN": 31.0, "HISS": 33.0, "r²SCAN": 25.0}}, {"charge": -1, "net_spin_μB": 0, "structure_in_HSE06": "One C lies on a 4-fold site of O, with 3 Ga at 1.88 to 1.97 Å and 1 Sn at 2.06 Å. One Sn lies on a 6-fold site of Ga, with 5 O at 2.05 to 2.20 Å and 1 C at 2.06 Å. Those two atoms are 2.06 Å apart.", "relaxation_energy_eV": {"HSE06": 1.26, "DD-r²SCAN": 1.39, "HISS": 1.47, "r²SCAN": 1.13}, "phonon_energy_meV": {"HSE06": 41, "DD-r²SCAN": 43, "HISS": 43, "r²SCAN": 39}, "Huang_Rhys_factor": {"HSE06": 27.0, "DD-r²SCAN": 29.0, "HISS": 31.0, "r²SCAN": 25.0}}], "electron_capture": {"reaction": "C_O–Sn_Ga(0) + e⁻ → C_O–Sn_Ga(-1)", "centre": "neutral", "energy_released_eV": {"HSE06": 1.65, "DD-r²SCAN": 2.15, "HISS": 2.13, "r²SCAN": 1.22}, "barrier_on_the_curves_eV": {"HSE06": 0.03, "HISS": 0.07, "r²SCAN": 0.0}, "Marcus's_barrier_eV": {"HSE06": 0.05, "DD-r²SCAN": 0.14, "HISS": 0.11, "r²SCAN": 0.01}, "emitted_light_eV": {"HSE06": 0.39, "DD-r²SCAN": 0.76, "HISS": 0.65, "r²SCAN": 0.09}, "its_width_at_0_K_eV": {"DD-r²SCAN": 0.59}, "absorbed_light_that_frees_the_carrier_eV": {"HSE06": 2.74, "DD-r²SCAN": 3.35, "HISS": 3.38, "r²SCAN": 2.2}, "direct_multiphonon_cross_section_at_300_K_cm²": {"HSE06": 1.2e-16, "DD-r²SCAN": 2e-17, "HISS": 4.5e-17, "r²SCAN": 2.4e-16}, "its_range_among_the_hybrids_in_decades": 0.8, "in_HSE06": {"coupling_eV_per_u½Å": 0.0063, "coupling_taken_at": "C_O–Sn_Ga(-1)", "Sommerfeld_factor_at_300_K": 1.0, "coefficient_at_300_K_cm³_per_s": 2.8e-09, "cross_section_cm²": {"150 K": 1.4e-16, "450 K": 1.1e-16}, "its_activation_energy_near_300_K_eV": 0.0}}, "hole_capture": {"reaction": "C_O–Sn_Ga(-1) + h⁺ → C_O–Sn_Ga(0)", "centre": "attractive", "energy_released_eV": {"HSE06": 2.56, "DD-r²SCAN": 3.39, "HISS": 3.27, "r²SCAN": 1.8}, "barrier_rests_on_an_extended_curve_in": "HSE06, DD-r²SCAN, HISS and r²SCAN", "Marcus's_barrier_eV": {"HSE06": 0.41, "DD-r²SCAN": 0.84, "HISS": 0.66, "r²SCAN": 0.13}, "emitted_light_eV": {"HSE06": 1.46, "DD-r²SCAN": 2.19, "HISS": 2.01, "r²SCAN": 0.82}, "its_width_at_0_K_eV": {"HSE06": 0.51, "DD-r²SCAN": 0.53, "HISS": 0.54, "r²SCAN": 0.49}, "absorbed_light_that_frees_the_carrier_eV": {"HSE06": 3.82, "DD-r²SCAN": 4.78, "HISS": 4.74, "r²SCAN": 2.93}, "doubts_on_the_cross_section": "An attractive centre often captures much faster through its hydrogen-like states.", "direct_multiphonon_cross_section_at_300_K_cm²": {"HSE06": 4.5e-19, "DD-r²SCAN": 3.9e-24, "HISS": 1.6e-22, "r²SCAN": 1.2e-15}, "its_range_among_the_hybrids_in_decades": 5.1, "in_HSE06": {"coupling_eV_per_u½Å": 0.014, "coupling_taken_at": "C_O–Sn_Ga(0)", "Sommerfeld_factor_at_300_K": 28.0, "coefficient_at_300_K_cm³_per_s": 2.7e-12, "cross_section_cm²": {"150 K": 1.8e-19, "450 K": 1.9e-18}, "its_activation_energy_near_300_K_eV": 0.07}}, "agreement_between_methods": {"the_level_lies": {"in the gap's upper half": "HSE06, DD-r²SCAN, HISS and r²SCAN"}, "the_lower_barrier_on_the_curves_is": {"the electron's": "HSE06, DD-r²SCAN, HISS and r²SCAN"}, "the_electron's_capture_is": {"inverted": "HSE06, DD-r²SCAN, HISS and r²SCAN"}, "the_hole's_capture_is": {"inverted": "HSE06, DD-r²SCAN, HISS and r²SCAN"}, "range_of_λ_among_the_hybrids_as_percent_of_its_mean": 15}, "atoms_in_HSE06": {"orbital_that_takes_the_carrier": "By Löwdin's projections at x = 0.5 and one k-point, which can make like atoms differ, it has 54% on C1 (mostly p) and 9% on Ga3 (mostly p), and 2% on the half of the atoms that is furthest from the defect.", "bonds_and_near_distances_that_change_most_Å_from_0_to_-1": ["Ga3–C1 2.263 → 1.970", "O3–Ga3 1.975 → 2.079", "Ga2–O6 2.242 → 2.334", "Ga3–O6 1.982 → 2.060", "O7–Ga5 2.078 → 2.003", "Ga4–O6 2.041 → 1.969"], "columns": "atom | place at x = 0, in Å from the defect's middle | move to x = 1, in Å | moments at x = 0 and 1, in μB | Bader charges likewise", "nearest_atoms": ["C1 | 0.05 0.73 -0.75 | -0.01 0.12 0.10 | 0.54 0.00 | -1.34 -1.62", "Sn1 | -0.05 -0.73 0.75 | -0.01 0.03 -0.03 | 0.04 0.00 | 2.42 2.36", "Ga1 | 1.50 0.77 -1.98 | -0.07 0.01 0.07 | 0.04 0.00 | 1.80 1.76", "Ga2 | -1.77 0.84 -1.46 | 0.07 -0.03 -0.02 | 0.04 0.00 | 1.88 1.83", "O1 | -0.36 -2.33 1.96 | 0.01 0.01 -0.01 | 0.00 0.00 | -1.33 -1.33", "O2 | 1.96 -0.79 1.18 | 0.00 0.01 0.02 | 0.00 0.00 | -1.35 -1.35", "O3 | -0.46 0.84 2.03 | -0.05 -0.04 0.05 | 0.02 0.00 | -1.34 -1.35", "O4 | -2.05 -0.93 0.13 | -0.02 -0.06 0.01 | 0.01 0.00 | -1.35 -1.36", "O5 | 0.12 -2.37 -0.67 | -0.01 -0.03 0.00 | 0.02 0.00 | -1.35 -1.35", "Ga3 | -0.12 2.36 0.81 | 0.05 -0.07 -0.12 | 0.10 0.00 | 1.97 1.88", "O6 | -1.98 2.41 0.12 | -0.05 0.08 -0.02 | 0.03 0.00 | -1.34 -1.36", "O7 | 0.10 3.83 -0.65 | 0.00 0.10 -0.04 | 0.03 0.00 | -1.34 -1.35", "Ga4 | -1.81 3.85 -1.32 | 0.00 0.00 0.01 | 0.00 0.00 | 2.06 2.06", "Ga5 | -0.06 5.36 0.75 | 0.01 -0.03 -0.02 | 0.00 0.00 | 2.05 2.05"]}, "curves_in_HSE06": {"columns": "x | Q in u½Å | the cell's energy in eV above its own minimum, of C_O–Sn_Ga(0) | of C_O–Sn_Ga(-1). Brackets mark a point that the curve leaves out, as one charge's electrons are changing their state there or before it, and a dash one that wasn't obtained.", "points": ["-1.91 | -4.61 | 2.594 | (5.539)", "-1.39 | -3.35 | 1.395 | (4.263)", "-0.90 | -2.17 | 0.594 | 3.004", "-0.43 | -1.03 | 0.135 | 1.830", "0.00 | 0.00 | 0.000 | 0.962", "0.25 | 0.60 | 0.048 | 0.564", "0.50 | 1.21 | 0.193 | 0.262", "0.75 | 1.81 | 0.442 | 0.069", "1.00 | 2.41 | 0.799 | 0.000", "1.36 | 3.28 | (1.417) | 0.163", "1.68 | 4.05 | – | 0.630", "1.99 | 4.79 | – | 1.435", "2.28 | 5.51 | – | 2.644"]}, "host_crystal": {"primitive_cell_Å": ["0.0000 3.0398 0.0000", "-1.3888 0.0000 5.6410", "6.1283 -1.5199 0.0022"], "supercell_matrix": [[-2, -2, -1], [-4, 1, 0], [1, -1, -2]], "nearest_image_Å": 12.6, "means_over_directions_in_r²SCAN": {"optical_permittivity": 3.78, "static_permittivity": 11.0, "mean_longitudinal_optical_phonon_meV": 80}, "masses_of_one_band_and_valley_in_HSE06": {"electron": {"density_of_states": 0.27, "harmonic_mean": 0.27}, "hole": {"density_of_states": 3.7, "harmonic_mean": 3.6}}}, "notes_on_the_results": {"notes_with_values_in_HSE06_unless_they_name_another_method": ["This C_O–Sn_Ga(0) lies 0.55 eV above the lowest that was found at that charge, which lies on site 2 of Ga's 2 kinds (6 O at a mean 2.00 Å in the crystal) and site 3 of O's 3 kinds (3 Ga at a mean 1.87 Å in the crystal). The level between the two charges' lowest states, which needs a change of site, is at 3.11 eV from the valence band's edge.", "C_O–Sn_Ga(0) is never the lowest charge (a negative U), by at least 0.07 eV: +1 and -1 are equal at 3.17 eV from the valence band's edge, though their lowest states and its own aren't all on one kind of site."]}, "run_times": ["HSE06 relaxation and search for lower electronic states in our DFT code, 4 runs (170 atoms): 23 to 33 s each on one H100.", "HSE06 in our DFT code: both charges' relaxations, the points of both curves, and the searches for lower electronic states (170 atoms): 210 s on one H100.", "HSE06 relaxation of the perfect supercell, and band edges in the primitive cell, in our DFT code (170 atoms): 19 s on one H200.", "HSE06 electron–phonon couplings with the band edges in our DFT code (170 atoms): 168 s on one H100.", "DD-r²SCAN in our DFT code: both charges' relaxations, the points of both curves, and the searches for lower electronic states (170 atoms): 264 s on one H100.", "DD-r²SCAN relaxation of the perfect supercell, and band edges in the primitive cell, in our DFT code (170 atoms): 17 s on one H200.", "HISS in our DFT code: both charges' relaxations, the points of both curves, and the searches for lower electronic states (170 atoms): 387 s on one H100.", "HISS relaxation of the perfect supercell, and band edges in the primitive cell, in our DFT code (170 atoms): 51 s on one H200.", "r²SCAN in our DFT code: both charges' relaxations, the points of both curves, and the searches for lower electronic states (170 atoms): 918 s on 32 vCPUs (Intel Xeon 6975P-C).", "r²SCAN relaxation of the perfect supercell, and band edges in the primitive cell, in our DFT code (170 atoms): 20 s on 32 vCPUs (AMD EPYC)."]}